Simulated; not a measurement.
{"formula": "NbMo2Se2S4", "space_group": "R3m", "property": "magnetic ground state among collinear orders", "method": {"name": "r²SCAN+rVV10", "program": "dft", "known_error": "On metals with no moment on V to Ni or in an f shell in our tests, it told rightly whether a magnet has a net moment or is an antiferromagnet in 4 of 7, gave moments to 7 of 18 that have no magnetic order, and made weak magnets' moments several times too large. Its competing phases and elements may have used any of our builds. Put on one zero, their energies agreed within 0.13 meV per atom in nine of ten, but about one magnetic run in fifty ended in another state."}, "notes": ["The moments are spins alone, and a site's is that within a sphere whose radius is about 0.4 of its atom's shortest bond."], "caution": "Some of these results are doubtful; see the notes after them.", "structure": {"cell": {"a": 3.267, "c": 56.608}, "sites": [["Nb", "3a", 0, 0, 0], ["Mo", "3a", 0, 0, 0.2204], ["Mo", "3a", 0, 0, 0.7786], ["Se", "3a", 0, 0, 0.3026], ["Se", "3a", 0, 0, 0.364], ["S", "3a", 0, 0, 0.085], ["S", "3a", 0, 0, 0.1389], ["S", "3a", 0, 0, 0.8601], ["S", "3a", 0, 0, 0.914]], "relaxed_in": "r²SCAN+rVV10", "starting_structure": "a calculated one from the Alexandria database"}, "values": {"magnetic_order": "antiferromagnetic", "kind_of_order_is_decided_in_this_method": true, "net_moment_μB_per_formula_unit": 0.0, "site_moments_μB": {"Nb": [0.45, -0.45, 0.14, -0.14]}, "list_of_orders": [{"order": "spins opposed in none of the Nb–Nb pairs at 5.66 Å and all at 18.96 Å (0.5 μB on Nb)", "energy_meV_per_magnetic_atom": 0.0}, {"order": "parallel spins (0.5 μB on Nb)", "energy_meV_per_magnetic_atom": 0}, {"order": "parallel spins", "energy_meV_per_magnetic_atom": 0.3}]}, "ground_state": {"method": "r²SCAN+rVV10", "program": "dft", "energy_above_hull_meV_per_atom": 53}, "notes_on_the_results": {"notes": ["By their coarse meshes of k-points, the list's energies can be several meV off.", "The crystal's relaxation began in space group P3m1 with 9 atoms in the primitive cell, and didn't keep that symmetry.", "Spins are parallel out to 3.27 Å, and opposed in all of the Nb–Nb pairs at 5.66 Å and in 2/3 at 6.53 Å. The spins form alternating (1 −1 2) layers, 5.6 Å apart. DFT often gives a metal weak moments that the real one lacks, so this one's may not be real.", "This is the lowest state found from 14 collinear starts. The list's distances and energies, per magnetic atom, are from rougher runs with fewer k-points, on one structure from earlier in the search, far from the final one. The order that ends lowest has all at 5.66 Å and none at 18.96 Å opposed. With the two compared states relaxed and with the full k-points, this state lies 22 meV per magnetic atom below parallel spins. The order that is lowest in the list ends 188 meV per magnetic atom above this one. The atoms that count as magnetic here are half of the Nb.", "This order ends lower than any in the list, after a relaxation that strains the crystal by up to 5.3% and shifts atoms by up to 0.81 Å.", "The ground state's bands, in r²SCAN+rVV10, touch or overlap only slightly, and that functional can close a real gap."]}}